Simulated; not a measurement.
{"formula": "Ba3OSe2", "space_group": "C2/c", "property": "electronic permittivity and Born charges", "method": {"name": "HSE06 perturbation theory, with the ions held, on the structure from r²SCAN+rVV10", "program": "dft", "known_error": "In our tests of HSE06 on 19 crystals without moments, the electronic permittivity was typically 2% from the measured one, and at worst 35% too low."}, "notes": ["The indices and the reflectance, at normal incidence, hold well below the gap and above the vibrations, and the polarisability is by Clausius and Mossotti's relation. A single permittivity is a mean over directions, and the single index and the reflectance follow from the mean electronic permittivity. The principal indices are listed lowest first, and the birefringence is their spread.", "Tensors have x along a and y in the plane of a and b, and a Born tensor is that of the atom at its site's listed position, with a row for each direction of the field. An element's sites are numbered in the structure's order.", "The structure's stability wasn't tested in HSE06.", "The remaining notes are on the crystal's structure and ground state.", "The gap in r²SCAN+rVV10 is typically 20 to 30% too narrow, by our tests."], "caution": "Some of these results are doubtful; see the notes after them.", "values": {"electronic_permittivity": 4.35, "refractive_index": 2.08, "principal_refractive_indices": [2.073, 2.079, 2.102], "birefringence": 0.029, "reflectance_below_the_gap": 0.124, "electronic_polarisability_Å3_per_formula_unit": 24.5, "electronic_permittivity_tensor": [[4.3, 0, 0.02], [0, 4.32, 0], [0.02, 0, 4.42]], "born_charges_e": [{"site": "Ba1", "mean": 2.64, "tensor": [[2.89, 0, -0.35], [0, 2.29, 0], [-0.44, 0, 2.75]]}, {"site": "Ba2", "mean": 2.65, "tensor": [[2.45, 0, 0.27], [0, 2.61, 0], [0.37, 0, 2.89]]}, {"site": "Ba3", "mean": 2.54, "tensor": [[2.34, 0.13, -0.12], [0.11, 2.9, -0.04], [-0.09, -0.05, 2.4]]}, {"site": "Ba4", "mean": 2.59, "tensor": [[2.3, -0.03, 0.04], [-0.07, 2.65, -0.21], [0.03, -0.18, 2.81]]}, {"site": "O", "mean": -2.92, "tensor": [[-2.48, 0.26, 0.13], [0.28, -3.3, -0.1], [0.1, -0.09, -2.99]]}, {"site": "Se1", "mean": -2.45, "tensor": [[-2.48, -0.01, -0.1], [0.02, -2.33, -0.09], [-0.08, -0.08, -2.54]]}, {"site": "Se2", "mean": -2.41, "tensor": [[-2.36, -0.12, 0.08], [-0.11, -2.36, 0.04], [0.09, 0.08, -2.49]]}]}, "structure": {"cell": {"a": 7.007, "b": 14.212, "c": 15.691, "beta": 94.71}, "sites": [["Ba", "4e", 0, 0.0137, 0.25], ["Ba", "4e", 0, 0.4003, 0.25], ["Ba", "8f", 0.185, 0.3245, 0.8684], ["Ba", "8f", 0.2363, 0.0975, 0.5318], ["O", "8f", 0.2224, 0.4958, 0.8416], ["Se", "8f", 0.2203, 0.2069, 0.3427], ["Se", "8f", 0.241, 0.1019, 0.9273]], "relaxed_in": "r²SCAN+rVV10", "starting_structure": "a calculated one from the Alexandria database"}, "ground_state": {"method": "r²SCAN+rVV10", "program": "dft", "energy_above_hull_meV_per_atom": 71, "magnetic_order": "none"}, "notes_on_the_results": {"notes": ["Those differ slightly, which adds to the error of any difference between the runs, and can by itself fail a check.", "The field's k-mesh was a little too coarse. So HSE06's response is corrected by two thirds of the change that r²SCAN shows from that mesh to a converged one, since HSE06's electronic permittivity changed by about that share in our tests. Uncorrected, the mean electronic permittivity is 4.30."]}, "run_times": {"this_property": ["HSE06 single point (24 atoms, 9 k-points): 43 s on 16 vCPUs (Intel Xeon).", "HSE06 DFPT permittivity and Born charges with their ground state (24 atoms, 9 k-points): 28 min on 32 vCPUs (Intel Xeon).", "r²SCAN DFPT permittivity and Born charges with their ground state (24 atoms, 9 k-points): 6.4 min on 16 vCPUs (Intel Xeon).", "r²SCAN DFPT permittivity and Born charges with their ground state (24 atoms, 24 k-points, further k-points of its own for the field's response): 71 s on 16 vCPUs (Intel Xeon).", "Together these used 17 vCPU-hours."]}}